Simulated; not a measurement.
{"formula": "PtCuAu3", "space_group": "C2/c", "property": "electric field gradients and quadrupole couplings", "method": {"name": "r²SCAN", "program": "dft", "known_error": "These runs use's own PAW data, which differ from the ground state's."}, "notes": ["The gradients are for atoms at rest. Vzz is the tensor's principal value of largest size. A coupling is the size of eQVzz/h, for the isotope's tabulated quadrupole moment Q (Stone, IAEA, INDC(NDS)-0833, 2021). A site's number counts its element's sites in the structure's order.", "Spin–orbit coupling is left out, which can move the gradients at and beside Pt and Au. In our tests it moved some heavy elements' by next to nothing, and Bi's in Bi₂Se₃ by over half.", "We haven't compared a gradient at Pt with measurement, so the known error doesn't cover it."], "caution": "Some of these results are doubtful; see the notes after them.", "values": {"sites": {"Pt": {"Vzz_1e21_V_per_m2": -4.81, "asymmetry": 0.29}, "Cu": {"Vzz_1e21_V_per_m2": -1.1, "asymmetry": 0.78, "isotope": "63Cu", "quadrupole_coupling_size_MHz": 5.83, "highest_NQR_line_MHz": 3.2}, "Au1": {"Vzz_1e21_V_per_m2": -8.13, "asymmetry": 0.31, "Vzz_axis": "at 33° to its shortest bond (to Pt)", "isotope": "197Au", "quadrupole_coupling_size_MHz": 108, "highest_NQR_line_MHz": 54.6}, "Au2": {"Vzz_1e21_V_per_m2": 0.79, "asymmetry": 0.97, "Vzz_axis": "towards a neighbouring Au", "isotope": "197Au", "quadrupole_coupling_size_MHz": 10.4, "highest_NQR_line_MHz": 5.98}, "Au3": {"Vzz_1e21_V_per_m2": 7.99, "asymmetry": 0.27, "Vzz_axis": "along a", "isotope": "197Au", "quadrupole_coupling_size_MHz": 106, "highest_NQR_line_MHz": 53.5}}}, "structure": {"cell": {"a": 4.81, "b": 14.45, "c": 4.825, "beta": 107.62}, "sites": [["Pt", "4e", 0, 0.1521, 0.25], ["Cu", "4e", 0, 0.3448, 0.25], ["Au", "4e", 0, 0.5536, 0.25], ["Au", "4e", 0, 0.7505, 0.25], ["Au", "4e", 0, 0.9469, 0.25]], "relaxed_in": "r²SCAN", "starting_structure": "a calculated one from the Alexandria database"}, "ground_state": {"method": "r²SCAN", "program": "dft", "energy_above_hull_meV_per_atom": 64, "magnetic_order": "none"}, "notes_on_the_results": {"notes": ["At Au2, a coarser mesh of k-points changes the gradient by 20%.", "By Löwdin's projections in the DFT code, Au1's d orbitals hold 9.76 electrons, and dxy + dx²−y² − (dxz + dyz)/2 − dz² is +0.02, with z along the axis of Vzz; Au2's d orbitals hold 9.73 electrons, and dxy + dx²−y² − (dxz + dyz)/2 − dz² is 0.00, with z along the axis of Vzz; Au3's d orbitals hold 9.74 electrons, and dxy + dx²−y² − (dxz + dyz)/2 − dz² is −0.01, with z along the axis of Vzz. These counts move charge from anions to cations, so they compare only between sites with like neighbours, and to about 0.03 electron. A positive imbalance makes Vzz more positive, but uneven p orbitals, which aren't counted, often outweigh it.", "The gradient at Pt is what is left of large parts that cancel.", "The gradient at Au1, Au2 and Au3 is less sure than the known error says. Those of linear gold(I) were 11 to 38% too small, and those of square-planar gold(III) up to 1.9 mm/s off, most of all where the measured one is near zero.", "At Pt and Cu, a coarser mesh of k-points may change the gradient by up to a quarter, or by 0.04 × 10²¹ V/m² where it is small.", "Where the asymmetry is near 1, Vzz's sign and axis say little."]}, "run_times": {"this_property": ["r²SCAN single point with electric field gradients (10 atoms, 2,592 k-points): 88 s on 16 vCPUs (Intel Xeon).", "r²SCAN single point with electric field gradients on a coarser k-mesh as a check (10 atoms, 1,176 k-points): 40 s on 16 vCPUs (Intel Xeon).", "r²SCAN single point (10 atoms, 600 k-points): 46 s on 16 vCPUs (Intel Xeon).", "Together these used 46 vCPU-minutes."]}}